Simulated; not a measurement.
{"formula": "BaIn2O4", "space_group": "P2_1/c", "property": "relaxed structure and ground state", "method": {"name": "BEEF-vdW", "program": "VASP 6.6.1", "in_general": "The crystal is relaxed with density functional theory in VASP, a plane-wave PAW code, using BEEF-vdW, a nonlocal van der Waals functional that was trained on molecules, solids and surfaces, with spin. DFT starts from a learned potential's guess (PET-MAD or PET-OMat) where that lies near the starting structure, and from the starting structure too where the guess goes far. A few collinear magnetic orders are tried wherever a moment survives, and the relaxation keeps the starting symmetry unless such an order lowers it. All this is at 0 K, for perfectly ordered crystals, without zero-point energy, spin–orbit coupling or a Hubbard U. VASP gives the energies, forces and stresses, and our own optimiser moves the atoms and the cell, with the stress corrected for the finite cutoff."}, "values": {"volume_Å3_per_atom": 15.53, "density_g_per_cm3": 6.58, "formation_energy_eV_per_atom": -1.906, "band_gap_eV": 1.28, "least_direct_gap_eV": 1.28, "magnetic_order": "none"}, "structure": {"cell": {"a": 10.588, "b": 5.941, "c": 14.712, "beta": 110.02}, "sites": [["Ba", "4e", 0.0793, 0.2457, 0.4398], ["Ba", "4e", 0.2455, 0.743, 0.3098], ["In", "4e", 0.0815, 0.2439, 0.1867], ["In", "4e", 0.2728, 0.7502, 0.5706], ["In", "4e", 0.3788, 0.2471, 0.694], ["In", "4e", 0.4435, 0.2463, 0.4473], ["O", "4e", 0.009, 0.0248, 0.271], ["O", "4e", 0.0911, 0.6902, 0.4465], ["O", "4e", 0.1876, 0.0459, 0.6132], ["O", "4e", 0.2158, 0.5103, 0.6568], ["O", "4e", 0.284, 0.1981, 0.8177], ["O", "4e", 0.3674, 0.58, 0.9795], ["O", "4e", 0.4174, 0.0525, 0.0649], ["O", "4e", 0.4602, 0.5944, 0.192]], "relaxed_in": "BEEF-vdW", "starting_structure": "a calculated one from the Materials Project", "before_relaxation": {"space_group": "P2_1/c", "cell": {"a": 10.577, "b": 5.93, "c": 14.674, "beta": 109.97}, "sites": [["Ba", "4e", 0.0797, 0.2437, 0.4388], ["Ba", "4e", 0.2447, 0.7424, 0.3093], ["In", "4e", 0.0822, 0.2426, 0.1863], ["In", "4e", 0.2733, 0.7492, 0.5704], ["In", "4e", 0.3788, 0.2457, 0.6939], ["In", "4e", 0.4443, 0.2461, 0.4468], ["O", "4e", 0.0093, 0.0172, 0.2682], ["O", "4e", 0.0907, 0.6934, 0.4469], ["O", "4e", 0.1883, 0.0432, 0.6146], ["O", "4e", 0.2167, 0.5073, 0.6556], ["O", "4e", 0.2835, 0.2016, 0.8177], ["O", "4e", 0.3674, 0.5788, 0.9798], ["O", "4e", 0.4186, 0.0523, 0.0652], ["O", "4e", 0.4602, 0.5962, 0.1917]]}}, "notes_on_the_results": {"notes": ["Relaxed BaIn₂O₄: space group P2_1/c, 56 atoms in the primitive cell, 15.53 Å³ per atom, 6.58 g/cm³", "Neighbours: Ba1 has 11 O at 2.64 to 3.49 Å [1 more O at 3.62 Å]. Ba2 has 9 O at 2.61 to 3.41 Å [1 more O at 3.59 Å]. In1 has 6 O at 2.11 to 2.37 Å [InO₆ octahedron, uneven bonds, angles 78 to 97°]. In2 has 6 O at 2.13 to 2.38 Å [InO₆ octahedron, uneven bonds, angles 78 to 104°]. In3 has 6 O at 2.16 to 2.39 Å [InO₆ octahedron, uneven bonds, angles 77 to 106°]. In4 has 6 O (5 at 2.10 to 2.39 and 1 at 2.73 Å). O1 has 2 In at 2.11 and 2.12 Å (161° apart) and 4 Ba (3 at 2.68 to 2.90 and 1 at 3.36 Å). O2 has 2 In at 2.18 and 2.20 Å (162° apart) and 4 Ba at 2.64 to 3.30 Å. O3 has 3 In (1 at 2.16, 1 at 2.20 and 1 at 2.30 Å) and 3 Ba (1 at 2.69, 1 at 3.18 and 1 at 3.24 Å). O4 and O6 have 3 In at 2.13 to 2.25 Å and 2 Ba (1 at 2.61 and 1 at 3.29 to 3.49 Å). O5 has 3 In (1 at 2.10, 1 at 2.37 and 1 at 2.38 Å) and 3 Ba (1 at 2.65, 1 at 3.27 and 1 at 3.34 Å). O7 has 4 In (1 at 2.20, 1 at 2.38 and 2 at 2.39 Å). O8 has 4 In (3 at 2.16 to 2.36 and 1 at 2.73 Å) and 1 Ba at 3.41 Å. The shortest In–In distance is 3.10 Å and Ba–In 3.48 Å.", "Formation energy: −1.906 eV per atom, from bcc Ba (space group Im-3m), tetragonal In (space group I4/mmm) and O₂ molecules.", "Magnetism: no moments survive from a start with parallel spins.", "Band gap (BEEF-vdW): 1.28 eV, direct, at Γ."]}, "run_times": {"this_calculation": ["The learned potential PET-MAD, first guess at the structure, which DFT may not use (56 atoms): 16 s on 4 vCPUs (Intel Xeon).", "VASP, BEEF-vdW single point, 2 runs (56 atoms): 19 min (9 k-points, spin-polarised, light settings) and 37 min (30 k-points) on 32 vCPUs (AMD EPYC).", "The learned potential PET-OMat, finite-difference Hessian to precondition DFT's relaxation (56 atoms): 22 s on 4 vCPUs (AMD EPYC).", "VASP, BEEF-vdW relaxation (56 atoms, 9 k-points, 4 steps): 45 min on 32 vCPUs (AMD EPYC).", "VASP, BEEF-vdW single point with band energies (56 atoms, 12 k-points, bands at 45 k-points): 83 min on 32 vCPUs (AMD EPYC).", "Together these used 98 vCPU-hours."]}}